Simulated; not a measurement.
{"material": "amorphous Si₆₂H₃₈ at 1.868 g/cm³", "family": "covalent amorphous films", "design": {"base": "Si", "second": "H", "second_percent": 38, "third": null, "third_percent": 0, "fourth": null, "fourth_percent": 0, "packing": 88}, "nominal_atomic_percent": {"H": 38.0, "Si": 62.0}, "method": "One cell of this glass, which learned potentials quenched from the melt and DFT then relaxed. One cell's values scatter about the glass's. Springs hindered gas molecules from forming while it was hot, and where there is Si they also hinder any O from bonding to C or H. The density is an input. So fast a quench leaves far more dangling bonds than a real film has, and the composition may really crystallise or unmix. VASP then calculated the cells in r²SCAN+rVV10 at one k-point, without spin. A cell counts as relaxed if no force is over 0.15 eV/Å. A learned potential proposes how the ions follow a strain or a field, and directions in which it slides are pinned. That can leave one cell's modulus a fifth too high. The moduli are Voigt's averages, an upper bound. Neighbours are counted within 0.4 Å of the sum of their covalent radii but not across four-membered rings, and their means are over the atoms other than hydrogen. The mean bond length averages each kind of bond's median, and leaves out bonds to hydrogen. The formation energy is from the elements' crystals and molecules, whose runs had their own cutoff and k-meshes, with no correction. The electrons' responses are plain r²SCAN's. The spectrum is of independent electrons on a finer mesh, with the empty bands raised by HSE06's shift. The index is at 633 nm, from ε∞ in a finite field, with that spectrum's dispersion. A defect's absorption can pull a cell's index below √ε∞.", "check_against_measurements": {"summary": "Against measurements on deposited films, at their measured densities, this method's mean error, and its root-mean-square error in a change, were: Young's modulus 15% high and 31% (9 cases, and 4 with no value); index 31% high and 76% (10 cases, and 7 with no value); dielectric constant κ 4% low and 23% (13 cases, and 1 with no value). Over amorphous materials of all sorts, they were 1% high and 2% for 50 bond lengths, and 1% high and 13% for 53 coordination numbers. The index did no better than predicting no change. No formation energy or thermal conductivity was compared.", "properties": {"Young's modulus": {"bar": "missed, with an error in a change of 31%, against a bar of 22% and 143% for predicting no change", "least_change_taken_as_resolved": "37%"}, "dielectric constant κ": {"bar": "missed, with an error in a change of 23%, against a bar of 15% and 40% for predicting no change", "least_change_taken_as_resolved": "27%"}, "mean bond length": {"bar": "missed, with an error in a change of 2.7% among films, against a bar of 2% and 22% for predicting no change", "least_change_taken_as_resolved": "4%"}, "mean coordination number": {"bar": "missed, with an error in a change of 13% (15% among films), against a bar of 10% and 69% for predicting no change", "least_change_taken_as_resolved": "17%"}}, "failed": {"refractive index": "an error in a change of 76%, against a bar of 3.5% and 18% for predicting no change"}}, "atoms_in_the_cell": {"H": 52, "Si": 84}, "density_g_per_cm3": 1.868, "youngs_modulus_gpa": 59.32, "mean_coordination": 3.976, "mean_bond_length_angstrom": 2.347, "formation_energy_ev_per_atom": 0.172, "pressure_gpa": 0.986, "static_dielectric_constant": 9.186, "refractive_index": 3.099, "bulk_modulus_gpa": 44.078, "shear_modulus_gpa": 23.25, "electronic_dielectric_constant": 8.041, "hse06_gap_between_levels_at_gamma_ev": 1.478, "failures": [], "structure_from_the_learned_potential": {"cubic_cell_side_angstrom": 12.894, "positions_angstrom": {"H": [[9.047, 3.663, 1.867], [0.702, 8.003, 3.457], [12.461, 7.616, 1.105], [5.232, 2.468, 4.765], [3.75, 7.336, 1.02], [6.606, 7.561, 8.314], [1.311, 4.77, 0.797], [9.409, 7.571, 1.041], [4.169, 11.383, 2.988], [12.508, 11.009, 2.809], [6.389, 4.445, 4.541], [2.707, 3.809, 2.48], [4.4, 5.195, 3.141], [8.993, 11.663, 4.022], [10.196, 2.989, 10.328], [0.874, 3.518, 4.626], [7.328, 11.526, 2.836], [10.767, 11.802, 6.318], [10.96, 8.977, 6.323], [11.856, 5.058, 3.194], [12.071, 5.668, 0.995], [4.691, 0.476, 5.972], [6.59, 6.084, 6.134], [7.51, 1.72, 1.816], [8.1, 5.789, 4.109], [9.034, 8.445, 5.081], [10.279, 6.738, 2.457], [4.602, 7.186, 4.784], [6.853, 12.135, 5.071], [7.705, 9.004, 3.683], [4.359, 9.555, 4.525], [3.232, 5.1, 4.826], [2.348, 11.477, 6.555], [5.773, 3.875, 10.317], [11.828, 9.214, 4.45], [3.071, 12.617, 4.483], [5.983, 8.411, 6.201], [7.053, 10.225, 7.151], [5.651, 0.977, 3.022], [12.094, 2.128, 2.716], [2.073, 9.23, 6.481], [10.238, 1.018, 1.686], [9.293, 1.949, 3.073], [11.733, 0.448, 4.715], [1.736, 10.653, 4.8], [2.195, 6.61, 2.632], [5.818, 3.384, 2.582], [11.293, 10.078, 7.758], [10.638, 10.388, 2.094], [5.105, 11.218, 7.499], [2.333, 1.803, 3.632], [1.232, 5.788, 5.509]], "Si": [[5.205, 1.491, 9.109], [5.4, 4.992, 2.067], [7.383, 6.101, 2.535], [5.619, 1.434, 12.461], [3.748, 4.876, 6.203], [9.564, 0.544, 8.798], [11.638, 1.699, 8.636], [9.079, 7.906, 10.842], [2.336, 12.325, 7.78], [3.591, 6.757, 7.616], [4.936, 10.171, 8.554], [0.67, 2.686, 5.847], [11.531, 3.249, 6.86], [4.635, 8.29, 3.798], [7.857, 4.535, 12.066], [5.459, 8.135, 7.557], [6.854, 11.657, 1.44], [9.926, 1.161, 0.235], [1.853, 9.598, 1.297], [3.979, 1.001, 7.175], [3.185, 11.844, 11.199], [0.03, 2.118, 1.472], [8.273, 12.558, 4.96], [4.432, 5.159, 12.824], [1.871, 2.725, 11.078], [3.602, 10.394, 0.023], [6.316, 10.609, 10.403], [12.433, 7.871, 4.361], [3.442, 3.295, 9.391], [12.789, 8.851, 0.34], [10.977, 5.262, 0.08], [0.849, 9.322, 9.302], [6.746, 8.336, 2.762], [12.06, 10.874, 8.735], [1.692, 8.14, 7.429], [7.345, 6.339, 10.657], [8.464, 10.185, 7.608], [8.812, 3.522, 10.23], [1.712, 12.062, 4.326], [9.439, 12.145, 6.881], [0.131, 0.44, 5.466], [7.596, 3.553, 7.318], [2.766, 10.662, 9.328], [2.993, 7.794, 2.223], [0.051, 12.826, 7.751], [0.243, 0.011, 0.477], [6.064, 4.698, 5.972], [9.102, 8.697, 0.118], [2.135, 4.644, 12.462], [0.904, 11.497, 2.238], [6.186, 2.203, 3.661], [0.193, 7.984, 11.117], [9.388, 3.292, 5.827], [0.332, 6.746, 6.216], [8.613, 10.045, 9.919], [11.069, 12.172, 12.381], [7.594, 0.848, 0.607], [8.243, 5.264, 8.753], [5.27, 12.743, 10.775], [3.57, 5.79, 9.713], [11.026, 6.218, 3.617], [6.986, 9.427, 0.719], [2.107, 0.68, 12.165], [5.334, 9.113, 11.989], [9.561, 8.549, 6.468], [1.48, 6.069, 10.748], [12.418, 5.159, 9.742], [8.434, 1.875, 4.268], [9.64, 6.399, 7.27], [4.525, 11.842, 1.617], [11.11, 6.645, 11.009], [12.504, 2.923, 10.474], [2.297, 2.4, 2.271], [3.714, 1.051, 0.932], [10.828, 10.158, 0.633], [8.915, 4.973, 1.157], [2.714, 2.99, 7.113], [11.77, 5.485, 7.52], [11.499, 2.964, 12.635], [5.787, 3.623, 11.782], [5.108, 6.833, 11.259], [7.566, 1.922, 8.99], [9.398, 5.483, 5.124], [10.346, 11.656, 10.19]]}}, "structure_relaxed_by_dft": {"cubic_cell_side_angstrom": 12.894, "positions_angstrom": {"H": [[9.084, 3.759, 1.942], [0.709, 8.118, 3.48], [12.466, 7.641, 1.123], [5.405, 2.346, 4.985], [3.721, 7.379, 1.093], [6.622, 7.529, 8.34], [1.274, 4.765, 0.744], [9.454, 7.586, 1.073], [4.208, 11.349, 3.001], [12.469, 11.028, 2.766], [6.41, 4.484, 4.487], [2.78, 3.807, 2.393], [4.282, 5.749, 2.996], [9.102, 11.633, 3.993], [10.166, 2.916, 10.422], [0.844, 3.514, 4.6], [7.428, 11.486, 2.776], [10.782, 11.755, 6.357], [10.837, 8.928, 6.171], [11.973, 5.24, 3.287], [12.067, 5.695, 1.007], [4.635, 0.383, 5.956], [6.552, 6.082, 6.189], [7.547, 1.606, 1.879], [8.197, 5.905, 4.504], [8.777, 8.329, 5.148], [10.236, 6.74, 2.49], [4.557, 7.271, 4.823], [6.925, 12.118, 4.991], [7.677, 9.137, 3.689], [4.381, 9.66, 4.605], [3.276, 5.041, 4.723], [2.328, 11.455, 6.547], [5.718, 3.813, 10.372], [11.948, 9.377, 4.616], [3.051, 12.619, 4.445], [6.062, 8.398, 6.197], [7.028, 10.266, 7.185], [5.722, 0.801, 3.236], [12.118, 2.102, 2.738], [2.082, 9.237, 6.466], [10.26, 0.93, 1.692], [9.36, 1.963, 3.018], [11.69, 0.436, 4.733], [1.674, 10.642, 4.779], [2.14, 6.718, 2.722], [5.788, 3.161, 2.725], [11.291, 10.008, 7.667], [10.613, 10.373, 2.063], [5.08, 11.173, 7.475], [2.345, 1.827, 3.632], [1.219, 5.773, 5.441]], "Si": [[5.209, 1.466, 9.075], [5.255, 5.7, 1.874], [7.325, 6.134, 2.537], [5.629, 1.39, 12.478], [3.756, 4.827, 6.12], [9.557, 0.524, 8.781], [11.634, 1.673, 8.657], [9.05, 7.856, 10.842], [2.316, 12.291, 7.789], [3.61, 6.735, 7.513], [4.923, 10.129, 8.54], [0.647, 2.686, 5.827], [11.529, 3.23, 6.894], [4.613, 8.396, 3.849], [7.848, 4.509, 12.097], [5.497, 8.098, 7.537], [6.898, 11.617, 1.397], [9.942, 1.139, 0.241], [1.837, 9.648, 1.272], [3.964, 0.951, 7.157], [3.198, 11.823, 11.196], [0.042, 2.121, 1.483], [8.35, 12.549, 4.897], [4.36, 5.147, 12.738], [1.877, 2.702, 11.055], [3.626, 10.385, 0.024], [6.305, 10.578, 10.395], [12.446, 8.001, 4.399], [3.44, 3.278, 9.344], [12.786, 8.861, 0.32], [10.962, 5.285, 0.099], [0.837, 9.291, 9.274], [6.735, 8.367, 2.818], [12.04, 10.818, 8.658], [1.713, 8.121, 7.394], [7.321, 6.282, 10.647], [8.444, 10.189, 7.619], [8.802, 3.496, 10.264], [1.688, 12.06, 4.307], [9.438, 12.127, 6.861], [0.107, 0.437, 5.455], [7.625, 3.55, 7.27], [2.756, 10.623, 9.335], [2.954, 7.887, 2.289], [0.036, 12.806, 7.74], [0.238, 0.025, 0.446], [6.082, 4.684, 5.928], [9.101, 8.671, 0.115], [2.093, 4.642, 12.406], [0.875, 11.525, 2.217], [6.185, 2.129, 3.733], [0.172, 7.974, 11.101], [9.434, 3.272, 5.794], [0.346, 6.735, 6.181], [8.605, 10.011, 9.928], [11.082, 12.17, 12.337], [7.622, 0.821, 0.61], [8.283, 5.218, 8.75], [5.286, 12.724, 10.756], [3.543, 5.781, 9.614], [11.033, 6.336, 3.672], [6.97, 9.378, 0.72], [2.121, 0.665, 12.154], [5.32, 9.065, 11.972], [9.455, 8.502, 6.462], [1.466, 6.061, 10.688], [12.422, 5.118, 9.747], [8.484, 1.871, 4.207], [9.706, 6.405, 7.362], [4.565, 11.806, 1.63], [11.1, 6.617, 10.995], [12.494, 2.881, 10.498], [2.328, 2.396, 2.254], [3.728, 1.008, 0.937], [10.818, 10.159, 0.598], [8.893, 5.028, 1.166], [2.703, 2.951, 7.061], [11.815, 5.477, 7.534], [11.489, 2.976, 12.669], [5.784, 3.591, 11.845], [5.069, 6.796, 11.176], [7.574, 1.931, 8.967], [9.482, 5.506, 5.21], [10.353, 11.615, 10.155]]}}, "run_times": ["melt and quenches on learned NEPs in LAMMPS, and an anneal on PET-MAD-S 1.6, 6 runs (136 to 137 atoms): 5,197 to 5,344 s each on 4 vCPUs (AMD EPYC).", "r²SCAN+rVV10 relaxation in VASP, 6 runs (136 to 137 atoms): 430 to 752 s each on 16 vCPUs (AMD EPYC, Intel Xeon).", "r²SCAN response to a field in VASP, with no result, 2 runs: 49 to 116 s each on 16 vCPUs (AMD EPYC).", "r²SCAN+rVV10 elastic constants in VASP, 6 runs (136 to 137 atoms): 609 to 1,675 s each on 16 vCPUs (AMD EPYC).", "HSE06 levels in VASP, 4 runs (136 to 137 atoms): 72 to 143 s each on 16 vCPUs (AMD EPYC, Intel Xeon).", "r²SCAN optical spectrum in VASP, 4 runs (136 to 137 atoms): 355 to 662 s each on 16 vCPUs (AMD EPYC, Intel Xeon).", "r²SCAN response to a field in VASP, 2 runs (136 to 137 atoms): 759 to 1,070 s each on 16 vCPUs (AMD EPYC).", "r²SCAN+rVV10 force constants in VASP, 2 runs (136 to 137 atoms): 711 to 903 s each on 16 vCPUs (AMD EPYC)."]}